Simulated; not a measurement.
{"formula": "NbIrTe4", "space_group": "Pmn2_1", "property": "relaxed structure and formation energy", "method": {"name": "r²SCAN+rVV10", "program": "our DFT code", "known_error": "On layered crystals in our tests, it missed measured formation enthalpies by 0.08 eV per atom and volumes by 1.9% on average. Its competing phases and elements may have used any of our builds. Put on one zero, their energies agreed within 0.13 meV per atom in nine of ten, but about one magnetic run in fifty ended in another state."}, "notes": ["A learned potential took the relaxation's first steps, and DFT finished it. No distortion of lower symmetry was looked for, except any that an order of spins or orbitals brings, so the crystal may be unstable against one.", "The values with spin–orbit coupling rest on a further run, with no atom moved. All the others leave it out. In our tests on six compounds, our DFT code and VASP differed by 0.01 eV per atom on average in the coupling's effect on the formation energy.", "The hull is built from a list of measured and predicted phases of these elements, in the same method. Most of those were relaxed by a learned potential and then loosely by DFT, which in a few left the potential's cell as it was.", "In our tests the cohesive energies of 22 transition metals missed by 0.4 eV per atom on average, and a compound carries its elements' errors in proportion.", "The states at the Fermi level are averaged over about 0.1 eV.", "A label such as Ir1 counts that element's sites, in the structure's order.", "The formation energy is relative to fcc Ir, bcc Nb and trigonal Te.", "Our list of phases has no other structure of this formula, so none was compared."], "values": {"formation_energy_eV_per_atom": -0.469, "energy_above_hull_meV_per_atom": 0, "cohesive_energy_eV_per_atom": 4.53, "band_gap_eV": 0.0, "states_at_fermi_level_per_eV_per_atom": 0.17, "unenhanced_sommerfeld_coefficient_mJ_per_K2_per_mol_of_atoms": 0.4, "density_g_per_cm3": 8.28, "volume_Å3_per_atom": 26.6, "magnetic_order": "none", "formation_energy_with_spin_orbit_eV_per_atom": -0.457, "band_gap_with_spin_orbit_eV": 0.0, "states_at_fermi_level_with_spin_orbit_per_eV_per_atom": 0.18, "dimensions_of_bonding": 2, "is_polar": true, "nearest_neighbours_Å": {"Ir–Te": 2.65, "Nb–Te": 2.65}, "neighbours": {"Ir1 and Ir2": "6 Te at 2.65 to 2.71 Å and 2 Nb at 3.09 to 3.11 Å [IrTe₆ octahedron, angles 80 to 111°]", "Nb1 and Nb2": "6 Te at 2.65 to 2.92 Å and 2 Ir at 3.09 to 3.11 Å [NbTe₆ octahedron, uneven bonds, angles 77 to 110°; more Te from 3.87 Å]", "Te1 and Te7": "3 Ir at 2.65 to 2.69 Å", "Te2 and Te4": "1 Ir at 2.68 to 2.69 Å and 2 Nb at 2.77 Å", "Te3 and Te5": "3 Nb at 2.86 to 2.92 Å", "Te6 and Te8": "1 Nb at 2.65 Å and 2 Ir at 2.71 Å"}, "shortest_distances_of_other_pairs_Å": {"Ir–Ir": 3.8, "Nb–Nb": 3.8}, "lowest_mixture_of_other_formulas": [{"formula": "IrTe2", "space_group": "C2/m", "share_of_atoms": 0.5, "formation_energy_eV_per_atom": -0.341, "structure_is_from": "the Materials Project"}, {"formula": "NbTe2", "space_group": "C2/m", "share_of_atoms": 0.5, "formation_energy_eV_per_atom": -0.547, "structure_is_from": "the Materials Project"}], "energy_above_that_mixture_meV_per_atom": -25}, "structure": {"cell": {"a": 3.799, "b": 12.605, "c": 13.333}, "sites": [["Ir", "2a", 0, 0.0348, 0], ["Ir", "2a", 0, 0.2525, 0.4929], ["Nb", "2a", 0, 0.5549, 0.0047], ["Nb", "2a", 0, 0.7697, 0.4915], ["Te", "2a", 0, 0.0642, 0.3972], ["Te", "2a", 0, 0.1758, 0.8494], ["Te", "2a", 0, 0.3502, 0.1072], ["Te", "2a", 0, 0.391, 0.6468], ["Te", "2a", 0, 0.5655, 0.3916], ["Te", "2a", 0, 0.6946, 0.8563], ["Te", "2a", 0, 0.8466, 0.0949], ["Te", "2a", 0, 0.9135, 0.6365]], "relaxed_in": "r²SCAN+rVV10", "before_relaxation": {"source": "a calculated one from the Materials Project", "space_group": "Pmn2_1", "cell": {"a": 3.808, "b": 12.68, "c": 13.916}, "sites": [["Ir", "2a", 0, 0.0347, 0], ["Ir", "2a", 0, 0.2514, 0.4944], ["Nb", "2a", 0, 0.5544, 0.0056], ["Nb", "2a", 0, 0.7685, 0.4912], ["Te", "2a", 0, 0.064, 0.4015], ["Te", "2a", 0, 0.1752, 0.8551], ["Te", "2a", 0, 0.3503, 0.1041], ["Te", "2a", 0, 0.3904, 0.6417], ["Te", "2a", 0, 0.5652, 0.3944], ["Te", "2a", 0, 0.6948, 0.8638], ["Te", "2a", 0, 0.8478, 0.0923], ["Te", "2a", 0, 0.9121, 0.6304]]}}, "notes_on_the_results": {"notes": ["Through its 6 Te, each Ir shares edges with 4 Ir and 2 Nb. Through its 6 Te, each Nb shares edges with 2 Ir and 4 Nb.", "The strongest bonds, judged by their lengths, form layers, and the shortest contact between those is Te–Te at 3.82 Å.", "No lower state came from starting with parallel or opposed spins.", "It has no gap, as the valence and conduction bands overlap, by at least 0.23 eV.", "With spin–orbit coupling it has no gap, as the valence and conduction bands overlap by at least 0.19 eV. Without it there is none, as they overlap by at least 0.23 eV. The two overlaps come from different k-points, so a change in them needn't all be the coupling's."]}, "run_times": {"relaxation_and_ground_state": ["The learned potential PET-MAD, first guess at the structure, which DFT may not use (24 atoms): 10 s on 4 vCPUs (Intel Xeon).", "Our DFT code, r²SCAN+rVV10 single point, 9 runs (24 atoms): from 71 s (72 k-points, light settings) to 4.0 min (81 k-points, spin-polarised, light settings) on 4 vCPUs, summing to 22 min.", "Our DFT code, r²SCAN+rVV10 single point, 2 runs (48 atoms, 36 k-points, spin-polarised, light settings): 6 s each on one H100 GPU.", "Our DFT code, r²SCAN+rVV10 relaxation (24 atoms, 56 k-points, 8 steps): 5.6 min on 4 vCPUs (Intel Xeon Platinum 8259CL).", "Our DFT code, r²SCAN+rVV10 relaxation (24 atoms, 144 k-points, 5 steps): 59 s on 16 vCPUs (AMD EPYC).", "Our DFT code, r²SCAN+rVV10 single point with band energies (24 atoms, 108 k-points, bands at 94 k-points): 2.8 min on 16 vCPUs (AMD EPYC).", "Our DFT code, r²SCAN+rVV10 single point with band energies (24 atoms, 108 k-points, bands at 22 k-points): 2.7 min on 4 vCPUs (Intel Xeon 6975P-C).", "Our DFT code, r²SCAN+rVV10 single point with band energies (24 atoms, 108 k-points, bands at 22 k-points): 4 s on one H100 GPU.", "Our DFT code, r²SCAN+rVV10 single point with density of states (24 atoms, 32 k-points, 256-point k-mesh for the density of states): 55 s on 16 vCPUs (AMD EPYC).", "Our DFT code, r²SCAN+rVV10+SOC single point with density of states (24 atoms, 32 k-points, 256-point k-mesh for the density of states): 35 s on one H100 GPU.", "Our DFT code, r²SCAN+rVV10+SOC single point with band energies (24 atoms, 32 k-points, bands at 14 k-points): 1.8 min on 16 vCPUs (AMD EPYC).", "Together these used 3.7 vCPU-hours and 51 s of an H100."]}}